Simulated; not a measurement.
{"formula": "C12H12Cl2CuN8O8", "space_group": "C2/m", "property": "magnetic ground state among collinear orders", "method": {"name": "r²SCAN+rVV10", "program": "dft", "known_error": "On insulators without a U in our tests, it told rightly whether a magnet has a net moment or is an antiferromagnet in 124 of 135, missed measured ordered moments by 0.4 μB on average, and gave an order to 9 of 22 that really have none. Its competing phases and elements may have used any of our builds. Put on one zero, their energies agreed within 0.13 meV per atom in nine of ten, but about one magnetic run in fifty ended in another state."}, "notes": ["The moments are spins alone, and a site's is that within a sphere whose radius is about 0.4 of its atom's shortest bond.", "A label such as N1 counts that element's sites, in the structure's order.", "Without a U, the gap in r²SCAN+rVV10 of a compound with moments on an open d shell can be several times too narrow."], "caution": "Some of these results are doubtful; see the notes after them.", "values": {"magnetic_order": "ferromagnetic", "kind_of_order_is_decided_in_this_method": false, "net_moment_μB_per_formula_unit": 1.0, "magnetisation_T": 0.027, "site_moments_μB": {"Cu": 0.67, "N1": 0.05}}, "structure": {"cell": {"a": 12.655, "b": 10.387, "c": 7.372, "beta": 117.67}, "sites": [["Cu", "2a", 0, 0, 0], ["C", "8j", 0.0528, 0.2509, 0.2591], ["C", "8j", 0.1114, 0.0691, 0.4207], ["C", "8j", 0.1468, 0.1634, 0.5671], ["O", "4i", 0.406, 0, 0.3165], ["O", "4i", 0.368, 0, -0.03], ["O", "8j", 0.2401, 0.1142, 0.0678], ["N", "8j", 0.0534, 0.1254, 0.229], ["N", "8j", 0.1091, 0.2764, 0.4608], ["H", "8j", 0.0131, 0.3247, 0.1447], ["H", "8j", 0.1143, 0.3641, 0.5262], ["H", "8j", 0.1919, 0.1608, 0.732], ["Cl", "4i", 0.3116, 0, 0.1017]], "relaxed_in": "r²SCAN+rVV10", "starting_structure": "a measured one from the Crystallography Open Database"}, "ground_state": {"method": "r²SCAN+rVV10", "program": "dft", "energy_above_hull_meV_per_atom": 543}, "notes_on_the_results": {"notes": ["The crystal's relaxation moved far from the starting structure.", "Its volume ends 7% smaller than in the measured structure from which it began. The calculation leaves out thermal and zero-point expansion.", "The magnetic order is undecided, since the lowest states are too close to rank with confidence. One of them has opposed spins and no net moment, and the values are for another. The spins lie 7.4 Å or more apart and hardly couple, so they would be paramagnetic at all but the lowest temperatures.", "This is the lowest state found from seven collinear starts. With the full k-points, and relaxed only where that promised a gain, the best other state, in which the share of Cu–Cu pairs that are opposed is all at 7.37 Å and all at 8.19 Å, lies within 0.1 meV per Cu of it."]}}